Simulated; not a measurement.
{"formula": "KLaMo2O8", "space_group": "P-3m1", "property": "spin–orbit splittings at the band edges", "method": {"name": "r²SCAN with spin–orbit coupling", "program": "dft", "known_error": "In our tests on 11 semiconductors with no atom heavier than tellurium, r²SCAN's split-off energies were typically 5% under the measured ones (in Carrier and Wei, arXiv:cond-mat/0403409), while its gaps are usually too narrow, and its spin splittings have had only one test against measurement (Sakano et al., arXiv:1205.3005)."}, "notes": ["The bands, and so the gap, were made self-consistent with spin–orbit coupling, with no atom moved.", "The crystal has an inversion, which with time reversal keeps every level twofold, so no band's spins are split.", "The remaining notes are on the crystal's structure and ground state.", "In a wide-gap oxide of Ti, V, Nb, Ta, Mo or W, the gap in r²SCAN is typically 0 to 15% below the measured edge of absorption, by our tests."], "caution": "The crystal's structure or ground state is in some doubt; see the notes after the results.", "structure": {"cell": {"a": 6.064, "c": 7.572}, "sites": [["K", "1a", 0, 0, 0], ["La", "1b", 0, 0, 0.5], ["Mo", "2d", "1/3", "2/3", 0.2153], ["O", "2d", "1/3", "2/3", 0.9881], ["O", "6i", 0.173, 0.827, 0.2932]], "relaxed_in": "r²SCAN", "starting_structure": "a calculated one from the Open Quantum Materials Database"}, "values": {"r²SCAN_gap_without_the_coupling_eV": 4.6, "r²SCAN_gap_with_the_coupling_eV": 4.57, "valence_top_at": "M", "conduction_bottom_at": "Γ", "valence_spin_splitting_meV": 0, "valence_spin_splitting_coefficient_α_eV_Å": 0, "conduction_spin_splitting_meV": 0, "conduction_spin_splitting_coefficient_α_eV_Å": 0}, "ground_state": {"method": "r²SCAN", "program": "dft", "energy_above_hull_meV_per_atom": 64, "magnetic_order": "none"}, "notes_on_the_results": {"notes": ["Without the coupling, neither edge is a threefold level that lies clear of the other bands, so no split-off energy is given.", "The remaining notes are on the crystal's structure and ground state.", "The crystal lies 64 meV per atom above another structure of this formula, one from our own calculations in space group I-4."]}, "run_times": {"this_property": ["r²SCAN+SOC single point with band energies (12 atoms, 36 k-points, with a search for the band edges over many further k-points): 9 s on 16 vCPUs (AMD EPYC)."]}}